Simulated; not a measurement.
{"formula": "ErH3", "space_group": "Fm-3m", "property": "Bader charges", "method": {"name": "r²SCAN, with Bader's analysis of the density", "program": "our DFT code", "known_error": "In our tests on ten compounds of lanthanides with 4f in the core, our DFT code's charge on the lanthanide was 0.03 to 0.08 e higher than VASP's, and no other element's differed by more."}, "notes": ["Sites are numbered by element in the order of the structure's list, and are given only where an element's atoms differ by 0.05 e or more.", "A Bader charge is not an oxidation state: in a salt it's usually smaller, and in an alloy it also counts how the atoms share the space.", "Our own script averages the atoms' charges, and gives any maximum of the density on a bond between two like atoms of a non-metal or metalloid to those atoms.", "Electrons between the atoms, as in an electride, count as an atom's unless the density has a maximum there.", "The remaining notes are on the crystal's structure and ground state.", "Er is calculated as trivalent, with its 4f electrons held in the core, so their moment and levels are left out. Its PAW file is pslibrary's, regenerated with an added f projector that was set by agreement with VASP."], "caution": "The crystal's structure or ground state is in some doubt; see the notes after the results.", "values": {"mean_charges_e": {"Er": 1.87, "H": -0.62}, "charges_of_unlike_sites_e": {"H1": -0.57, "H2": -0.65}, "mean_basin_volumes_Å3": {"Er": 13.4, "H": 6.4}}, "structure": {"cell": {"a": 5.067}, "sites": [["Er", "4a", 0, 0, 0], ["H", "4b", 0.5, 0.5, 0.5], ["H", "8c", 0.25, 0.25, 0.25]], "relaxed_in": "r²SCAN", "starting_structure": "a calculated one from the Open Quantum Materials Database"}, "ground_state": {"method": "r²SCAN", "program": "our DFT code", "energy_above_hull_meV_per_atom": 91, "magnetic_order_without_4f_moments": "none"}, "repeats": [{"of": "Bader's analysis", "report": ["The program critic2 divided VASP's r²SCAN density of our DFT code's structure among the atoms by Bader's method.", "Bader charges, in e, as each element's mean: Er +1.80 and H −0.60.", "Where an element's atoms differ, their charges by site are: H1 −0.55 and H2 −0.62.", "The f projector that our DFT code uses for Er was set by agreement with VASP, so the two codes aren't wholly independent here."]}], "notes_on_the_results": {"notes": ["The remaining notes are on the crystal's structure and ground state.", "The crystal lies 91 meV per atom above another structure of this formula, one from the Materials Project in space group P-3c1."]}, "run_times": {"this_property": ["Our DFT code, r²SCAN single point with Bader charges (4 atoms, 19×19×19 k-mesh): 4 s on 4 vCPUs (AMD EPYC)."]}}